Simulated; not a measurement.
{"formula": "K3SbSe3S", "space_group": "R3c", "property": "electric field gradients and quadrupole couplings", "method": {"name": "r²SCAN+rVV10", "program": "dft", "known_error": "In our tests on 74 crystals, 83 quadrupole couplings of various elements lay typically 10% from the measured ones, and within 25% four times in five, though small ones can be far off."}, "notes": ["The gradients are for atoms at rest. Vzz is the tensor's principal value of largest size. A coupling is the size of eQVzz/h, for the isotope's tabulated quadrupole moment Q (Stone, IAEA, INDC(NDS)-0833, 2021).", "Spin–orbit coupling is left out, which can move the gradients at and beside Sb. In our tests it moved some heavy elements' by next to nothing, and Bi's in Bi₂Se₃ by over half.", "The remaining notes are on the crystal's structure and ground state.", "The gap in r²SCAN+rVV10 is typically 20 to 30% too narrow, by our tests."], "structure": {"cell": {"a": 11.346, "c": 13.231}, "sites": [["K", "18b", 0.0166, 0.4839, 0], ["Sb", "6a", 0, 0, 0.0137], ["Se", "18b", 0.0927, 0.5326, 0.7412], ["S", "6a", 0, 0, 0.3363]], "relaxed_in": "r²SCAN+rVV10", "starting_structure": "a calculated one, made by putting other elements into a structure from the Materials Project or the Crystallography Open Database and relaxing it with the learned potential PET-OMat"}, "values": {"sites": {"K": {"Vzz_1e21_V_per_m2": -2.14, "asymmetry": 0.18, "isotope": "39K", "quadrupole_coupling_size_MHz": 3.12, "highest_NQR_line_MHz": 1.57}, "Sb": {"Vzz_1e21_V_per_m2": -1.93, "asymmetry": 0.0, "Vzz_axis": "along c (towards a neighbouring S)", "isotope": "121Sb", "quadrupole_coupling_size_MHz": 25.4, "highest_NQR_line_MHz": 7.61}, "Se": {"Vzz_1e21_V_per_m2": 47.0, "asymmetry": 0.03}, "S": {"Vzz_1e21_V_per_m2": 20.1, "asymmetry": 0.0, "isotope": "33S", "quadrupole_coupling_size_MHz": 33.8, "highest_NQR_line_MHz": 16.9}}}, "ground_state": {"method": "r²SCAN+rVV10", "program": "dft", "energy_above_hull_meV_per_atom": 1, "magnetic_order": "none"}, "notes_on_the_results": {"notes": ["By Löwdin's projections, Sb's p orbital along the axis of Vzz holds 0.85 electrons, and the two across it 0.88 each on average. These counts move charge from anions to cations, so they compare only between sites with like neighbours, and to about 0.03 electron. In our tests an imbalance of under 0.2 electron followed the gradient poorly."]}, "run_times": {"this_property": ["r²SCAN+rVV10 single point with electric field gradients (16 atoms, 108 k-points): 21 s on 16 vCPUs (Intel Xeon).", "r²SCAN+rVV10 single point (16 atoms, 108 k-points): 21 s on 16 vCPUs (Intel Xeon).", "Together these used 11 vCPU-minutes."]}}